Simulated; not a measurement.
{"formula": "RbAg3Te2", "space_group": "C2/m", "property": "surface energy and band edges", "of": {"face": "(0 1 0)", "termination": "RbAg3Te2, with RbAg3Te2 at 2.28 Å beneath it as cut"}, "method": {"name": "r²SCAN+rVV10 on a slab, with HSE06 for the band edges that are marked so", "program": "dft", "known_error": "In our tests on ten faces, ionisation energies were on average 0.4 eV off in HSE06 and 0.8 in r²SCAN, and up to 1.1 and 1.7 too low (MgO), and seven faces' affinities 0.3 and 0.4 eV off on average, and up to 0.9 and 1.2; the surface energy is untested."}, "notes": ["The slab is bare and stoichiometric. A learned potential (PET-OMat) chose its cut and starting positions, from which r²SCAN+rVV10 relaxed it, with its middle held. A reconstruction may have been missed.", "The values leave out spin–orbit coupling.", "The remaining notes are on the crystal's structure and ground state.", "r²SCAN+rVV10 puts Cu's and Ag's filled d levels too high, so such a compound's gap is typically 0.6 to 1.1 eV too narrow, and can close."], "values": {"surface_energy_J_per_m2": 0.49, "ionisation_energy_eV": 4.34, "electron_affinity_eV": 3.76, "ionisation_energy_hse06_eV": 4.55, "electron_affinity_hse06_eV": 3.59, "gap_at_face_eV": 0.58, "tensile_surface_stress_averaged_over_directions_N_per_m": 0.0, "outer_atoms_move_out_from_slab_middle_A": {"Ag": {"least": -0.49, "greatest": -0.34}, "Rb": 0.03, "Te": {"least": 0.18, "greatest": 0.33}}}, "structure": {"cell": {"a": 17.41, "b": 4.559, "c": 9.2, "beta": 112.73}, "sites": [["Rb", "4i", 0.1348, 0, 0.0473], ["Ag", "4i", 0.0613, 0, 0.4134], ["Ag", "4i", 0.3078, 0, 0.5408], ["Ag", "4i", 0.4144, 0, 0.3751], ["Te", "4i", 0.2019, 0, 0.7035], ["Te", "4i", 0.4781, 0, 0.7779]], "relaxed_in": "r²SCAN+rVV10", "starting_structure": "a measured one from the Crystallography Open Database", "slab": {"atoms": 96, "thickness_A": 18.2, "surface_cell": {"a": 9.2, "b": 16.25, "gamma": 98.8}}}, "ground_state": {"method": "r²SCAN+rVV10", "program": "dft", "energy_above_hull_meV_per_atom": 0, "magnetic_order": "none"}, "notes_on_the_results": {"notes": ["The cut breaks 8.1 Ag–Te (2.80 to 3.16 Å) and 8.1 Rb–Te (3.67 to 3.75 Å) bonds per nm², besides 9.5 Ag–Ag (2.92 to 3.34 Å) contacts, for the two new faces together."]}, "run_times": {"this_property": ["The learned potential PET-OMat, first guess at the structure, which DFT may not use (12 atoms): 9 s on 4 vCPUs (AMD EPYC).", "The learned potential PET-OMat, screening and relaxations of candidate slabs, 3 runs (at most 128 atoms): from 71 s (1 face) to 7.1 min (18 faces) on 16 vCPUs, summing to 10 min.", "r²SCAN+rVV10 relaxation in a fixed cell (24 atoms, 15 k-points, cell with vacuum, 7 steps): 90 s on 4 vCPUs (Intel Xeon 6975P-C).", "r²SCAN+rVV10 single point, 3 runs: from 23 s (12 atoms, 108 k-points) to 92 s (24 atoms, 28 k-points, cell with vacuum) on 4 vCPUs, summing to 2.8 min.", "r²SCAN+rVV10 relaxation in a fixed cell, 4 runs (cell with vacuum): from 56 s (60 atoms, 6 k-points, 5 steps) to 3.7 min (96 atoms, 6 k-points, 7 steps) on 16 vCPUs (Intel Xeon), summing to 8.0 min.", "r²SCAN+rVV10 relaxation in a fixed cell (36 atoms, 9 k-points, cell with vacuum, 5 steps): 5 s on one H100 GPU.", "r²SCAN+rVV10 single point, 7 runs: from 18 s (12 atoms, 120 k-points) to 3.6 min (96 atoms, 8 k-points, cell with vacuum) on 16 vCPUs (Intel Xeon), summing to 9.1 min.", "r²SCAN+rVV10 single point, 2 runs (cell with vacuum): 38 s (24 atoms, 8 k-points) and 92 s (36 atoms, 12 k-points) on 4 vCPUs (Intel Xeon).", "r²SCAN+rVV10 single point with band energies, 3 runs (cell with vacuum): from 2.1 min (36 atoms, 28 k-points, bands at 26 k-points) to 5.0 min (96 atoms, 8 k-points, bands at 14 k-points) on 16 vCPUs (Intel Xeon), summing to 9.3 min.", "r²SCAN+rVV10 single point with band energies, 2 runs (12 atoms, bands at 1 k-point): 24 s (48 k-points) and 31 s (80 k-points) on 4 vCPUs (Intel Xeon).", "HSE06 single point with band energies (12 atoms, 48 k-points, bands at 1 k-point): 74 s on 16 vCPUs (Intel Xeon).", "HSE06 single point (12 atoms, 48 k-points): 3.3 min on 16 vCPUs (AMD EPYC).", "HSE06 single point, 3 runs (cell with vacuum): from 95 s (24 atoms, 8 k-points) to 4.8 min (60 atoms, 2 k-points) on 16 vCPUs (Intel Xeon), summing to 9.4 min.", "Together these used 14 vCPU-hours and 5 s of an H100.", "These runs were for 3 cuts of its faces together."]}}